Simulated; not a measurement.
{"formula": "Ag2ZnF8", "space_group": "P2_1/c", "property": "spin–orbit splittings at the band edges", "method": {"name": "r²SCAN with spin–orbit coupling", "program": "dft", "known_error": "In our tests on 11 semiconductors with no atom heavier than tellurium, r²SCAN's split-off energies were typically 5% under the measured ones (in Carrier and Wei, arXiv:cond-mat/0403409), while its gaps are usually too narrow, and its spin splittings have had only one test against measurement (Sakano et al., arXiv:1205.3005)."}, "notes": ["The bands, and so the gap, were made self-consistent with spin–orbit coupling, with no atom moved.", "The crystal has an inversion, which with time reversal keeps every level twofold, so no band's spins are split.", "Coordinates of k are in the reciprocal axes of the conventional cell.", "The remaining notes are on the crystal's structure and ground state.", "In our tests on oxides and fluorides of Cu or Ag that is beyond divalent, the gap in r²SCAN was typically 45 to 65% narrower than HSE06's, which may itself be too wide."], "structure": {"cell": {"a": 5.497, "b": 5.165, "c": 10.981, "beta": 108.86}, "sites": [["Ag", "4e", 0.359, 0.2246, 0.3254], ["Zn", "2a", 0, 0, 0], ["F", "4e", 0.0577, 0.1423, 0.1795], ["F", "4e", 0.1582, 0.1997, 0.4419], ["F", "4e", 0.3353, 0.6925, 0.5319], ["F", "4e", 0.4421, 0.7347, 0.2881]], "relaxed_in": "r²SCAN", "starting_structure": "a guess, made by putting other elements into another crystal's structure, and relaxing or resizing it with learned potentials"}, "values": {"r²SCAN_gap_without_the_coupling_eV": 1.35, "r²SCAN_gap_with_the_coupling_eV": 1.34, "valence_top_at": "zone-boundary point k = (0, 0.5, 0.5)", "conduction_bottom_at": "zone-boundary point k = (0.5, 0, 0)", "valence_spin_splitting_meV": 0, "valence_spin_splitting_coefficient_α_eV_Å": 0, "conduction_spin_splitting_meV": 0, "conduction_spin_splitting_coefficient_α_eV_Å": 0}, "ground_state": {"method": "r²SCAN", "program": "dft", "energy_above_hull_meV_per_atom": 0, "magnetic_order": "none"}, "notes_on_the_results": {"notes": ["Without the coupling, neither edge is a threefold level that lies clear of the other bands, so no split-off energy is given."]}, "run_times": {"this_property": ["r²SCAN+SOC single point with band energies (22 atoms, 36 k-points, with a search for the band edges over many further k-points): 20 s on 16 vCPUs (AMD EPYC)."]}}